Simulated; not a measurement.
{"formula": "AgTi6S12", "space_group": "C2/m", "property": "Bader charges", "method": {"name": "r²SCAN, with Bader's analysis of the density", "program": "our DFT code", "known_error": "In our tests on over 100 crystals, our DFT code's and VASP's mean charges of an element differed by 0.01 e in the median, and by about 0.3 e at most, in perchlorates, where our DFT code's match a calculation with all the electrons."}, "notes": ["A Bader charge is not an oxidation state: in a salt it's usually smaller, and in an alloy it also counts how the atoms share the space.", "Our own script averages the atoms' charges, and gives any maximum of the density on a bond between two like atoms of a non-metal or metalloid to those atoms.", "Electrons between the atoms, as in an electride, count as an atom's unless the density has a maximum there."], "values": {"mean_charges_e": {"Ag": 0.58, "Ti": 1.84, "S": -0.97}, "mean_basin_volumes_Å3": {"Ag": 17.7, "Ti": 8.8, "S": 26.2}}, "structure": {"cell": {"a": 13.887, "b": 10.288, "c": 5.945, "beta": 115}, "sites": [["Ag", "2a", 0, 0, 0], ["Ti", "4i", 0.2568, 0, 0.2535], ["Ti", "8j", 0.2485, 0.3335, 0.2533], ["S", "4i", 0.1392, 0, 0.4749], ["S", "4i", 0.3637, 0, 0.0255], ["S", "8j", 0.1363, 0.3321, 0.4716], ["S", "8j", 0.1395, 0.1676, 0.9717]], "relaxed_in": "r²SCAN", "starting_structure": "a calculated one from the Materials Project"}, "ground_state": {"method": "r²SCAN", "program": "our DFT code", "energy_above_hull_meV_per_atom": 0, "magnetic_order": "none"}, "run_times": {"this_property": ["Our DFT code, r²SCAN single point with Bader charges (19 atoms, 594 k-points): 53 s on 16 vCPUs (AMD EPYC)."]}}